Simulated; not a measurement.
{"formula": "Sr2MgTeO6", "space_group": "C2/m", "property": "point defect", "of": {"defect": "Al on Mg's site"}, "method": {"name": "r²SCAN supercell at one k-point, searched from several starting structures in PBEsol, corrected for its size, and set against HSE06's band edges", "program": "VASP 6.6.1, with our DFT code for the band edges and the permittivity, and pydefect 0.10.1 for the correction", "known_error": "Twenty donors' levels were 0.15 eV from measured ones on average, but the seven deeper than 0.1 eV were 0.4 off and the worst 1.4; formation energies were 0.5 eV off for Schottky and Frenkel pairs, nearly all in halides, and a like calculation of neutral oxygen vacancies was 0.8 eV off."}, "notes": ["Charges from +1 to −1 were calculated, in a supercell of 60 atoms whose images lie 9.7 Å apart. There, at one mean-value k-point, away from Γ, VASP relaxed ten defect structures with PBEsol, and then, with r²SCAN, the best at each charge that the defect held. A relaxation stops, often at its first step in the second functional, once it is predicted to gain under 4 meV more in the first or 8 meV in the second, and that gain is counted. One that runs out of steps may have up to 50 meV left. The size correction (after Kumagai and Oba) uses a static permittivity of 12.9 to 15.8 by axis.", "The remaining notes are on the crystal's structure and ground state.", "The gap in r²SCAN is typically 20 to 30% too narrow, by our tests."], "caution": "Some of these results are doubtful; see the notes after them.", "values": {"host_band_gap_eV": 4.58, "stable_charges": null, "transition_levels": [{"charges": "+1/0", "above_valence_band_eV": null, "below_conduction_band_eV": null}, {"charges": "0/-1", "above_valence_band_eV": null, "below_conduction_band_eV": null}], "formation_energy_with_fermi_level_at_valence_band_top_eV": {"+1": -2.1, "0": null, "-1": 6.18}, "formation_energy_with_fermi_level_in_mid_gap_eV": 0.19, "growth_for_these_energies": {"favours_the_defect": "most", "chemical_potentials_from_elements_at_0_K_eV": {"Al": -6.11, "Mg": -5.25}, "in_equilibrium_with": ["solid Sr₃TeO₆ from the Materials Project", "solid SrAl₁₂O₁₉ from the Materials Project", "solid Sr₃Te₄O₁₁ from the Materials Project", "solid SrTeO₃ from the Materials Project"]}, "unpaired_electrons": {"+1": 0, "0": 1, "-1": 0}}, "structure": {"cell": {"a": 9.694, "b": 5.596, "c": 5.63, "beta": 125.43}, "sites": [["Sr", "4i", 0.2499, 0, 0.7481], ["Mg", "2a", 0, 0, 0], ["Te", "2d", 0, 0.5, 0.5], ["O", "4i", 0.2594, 0, 0.2133], ["O", "8j", 0.024, 0.2584, 0.2842]], "relaxed_in": "r²SCAN", "starting_structure": "a calculated one from the Materials Project"}, "ground_state": {"method": "r²SCAN", "program": "our DFT code", "energy_above_hull_meV_per_atom": 0, "magnetic_order": "none"}, "notes_on_the_results": {"notes": ["Aligned by the mean electrostatic potential, HSE06's valence-band top lies 0.84 eV below r²SCAN's, and its conduction-band bottom 0.27 eV above r²SCAN's, whose gap is 3.47 eV with the supercell's settings. These values leave out spin–orbit coupling, which hardly changes the ground state's gap. Unless it is said below, a deep level stays put while those edges move, so its depth changes by that edge's shift.", "The charges' crossing (+1/−1) lies 4.14 eV above the valence-band top.", "At a charge of +1, it has 6 O at 1.97 Å, where Mg had 6 O at 2.07 Å. At a charge of −1, it has 6 O at 1.77 to 2.02 Å, where Mg had 6 O at 2.07 Å. At a charge of 0 the defect has the localised electron. 28% of its orbital is on one Te, with 56% in all on five O nearby. The Te's 6 bonds to O, of 1.91 to 1.98 Å, lengthen by between 0.02 and 0.24 Å.", "The following capture's numbers are only for information, and aren't settled, since the energy of one of its two charges isn't. At a charge of 0 the defect can capture a hole from the valence-band top, which frees 3.71 eV. The atoms then move, by 2.1 amu^½ Å in mass-weighted distance, and give 1.53 eV to phonons, so the emission peaks at 2.18 eV. Of that relaxation, 0.38 eV is the correction for the cell's size, mostly for the ions' polarisation beyond it. The motion and its forces are only those within the cell. By the forces that set off that motion, the phonons' mean energy is 74 meV, and so the Huang–Rhys factor is 21. That makes the band 0.79 eV wide at half its height in the cold, and 0.84 eV at 300 K. The two states' parabolas cross 0.78 eV up, which is the classical barrier to capture without light. Any error in HSE06's gap passes into these energies.", "At a charge of 0 the electron is loosely trapped. In our tests such ones came out up to 1.1 eV deeper than in HSE06, so that charge's energy and levels aren't settled.", "These numbers aren't settled, and are only for information. The charges that came out stable are +1, 0 and −1. With the Fermi level at the valence-band top, the formation energy came out at 1.61 eV at a charge of 0. A localised carrier's energy is from an orbital of the distorted cell without it, and moves with its band edge from r²SCAN to HSE06. Counted from the valence-band top, the runs put the level (+1/0) at 3.71 eV and the level (0/−1) at 4.57 eV.", "O₂ is taken as no richer than at 1000 K and 1 bar, and all else is at 0 K. With the Fermi level less than 2.10 eV above the valence-band top its energy is below zero, so it would form until it had pushed the Fermi level back.", "Only the nearest neighbours are listed, so longer bonds may be left out. HSE06 often makes so wide a gap too narrow, by a few tenths of an eV or, in the widest, by over 2 eV, so levels may lie further from one edge or both than is given, and one just inside the true gap may be missed. The edges' error also passes into the formation energies of charged states, and of those with a shallow or localised carrier."]}, "run_times": {"this_property": ["Our DFT code, r²SCAN single point (10 atoms, 4×4×4 k-mesh): 4 s on 4 vCPUs (Intel Xeon 6975P-C).", "Our DFT code, HSE06 single point with band energies (10 atoms, 48 k-points, bands at 2 k-points): 35 s on 16 vCPUs (AMD EPYC).", "Our DFT code, r²SCAN single point with band energies (10 atoms, 162 k-points, bands at 4 k-points): 7 s on 4 vCPUs (AMD EPYC).", "Our DFT code, r²SCAN DFPT Γ-point phonons, permittivity and Born charges with their ground state (10 atoms, 4×4×4 k-mesh, further k-points of its own for the field's response): 88 s on 4 vCPUs (Intel Xeon Platinum 8488C).", "pydefect, finite-size charge corrections, 13 runs: 2 to 3 s each on 4 vCPUs, summing to 28 s.", "Its runs, timed or not, include those on the perfect crystal, and any on an element, but not those behind its hull of competing phases."]}}